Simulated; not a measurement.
{"formula": "LaBi5O9", "space_group": "Cm", "property": "effective masses", "method": {"name": "r²SCAN+rVV10 without spin–orbit coupling or phonons, as the bare bands' conductivity masses, averaged over each edge's carriers at 300 K", "program": "The DFT code and BoltzTraP2 26.3.1", "known_error": "We have no test on bands as narrow as its holes', whose masses depend strongly on the functional, and whose real carriers often hop as small polarons, while in our tests the electrons' masses of 12 semiconductors were 8% off HSE06's."}, "notes": ["The layers lie in the bc plane.", "A carrier's mass is the harmonic mean over directions.", "The distance to the next band is the least at one k-point, among the states within 0.1 eV of the edge.", "Spin–orbit coupling on its heavy atoms can change the masses markedly.", "Values are capped at 50 mₑ. A heavier mass is only rough, and the interpolation's noise can make it far too light.", "Coordinates of k are in the reciprocal axes of the conventional cell.", "The remaining notes are on the crystal's structure and ground state.", "The gap in r²SCAN+rVV10 is typically 20 to 30% too narrow, by our tests."], "values": {"electron_mass_mₑ": 1.2, "electron_masses_by_direction_mₑ": {"along b": 0.78, "along c": 0.87, "normal to the bc plane": 44}, "electron_mass_within_layers_mₑ": 0.82, "electron_density_of_states_mass_mₑ": 2.4, "effective_density_of_conduction_states_at_300_K_per_cm3": 9.1e+19, "conduction_bottom_at": "zone-boundary point k = (0.5, 0.5, −0.5)", "distance_to_the_next_conduction_band_eV": 1.24, "hole_mass_mₑ": 3.8, "hole_masses_by_direction_mₑ": {"along b": 1.3, "at 13° from the normal to the ab plane": "over 50", "at 13° from a": "over 50"}, "hole_mass_within_layers_mₑ": 2.6, "hole_density_of_states_mass_mₑ": 8.4, "effective_density_of_valence_states_at_300_K_per_cm3": 6.1e+20, "valence_top_at": "zone-boundary point k = (0.5, 0.5, −0.5)", "distance_to_the_next_valence_band_eV": 0.18}, "structure": {"cell": {"a": 18.381, "b": 3.945, "c": 6.868, "beta": 98.83}, "sites": [["La", "2a", 0, 0, 0], ["Bi", "2a", 0.1603, 0, 0.4191], ["Bi", "2a", 0.3268, 0, 0.0875], ["Bi", "2a", 0.494, 0, 0.5027], ["Bi", "2a", 0.6639, 0, 0.8799], ["Bi", "2a", 0.8231, 0, 0.6035], ["O", "2a", 0.0418, 0, 0.3732], ["O", "2a", 0.133, 0, 0.0575], ["O", "2a", 0.2248, 0, 0.7384], ["O", "2a", 0.3374, 0, 0.4284], ["O", "2a", 0.4417, 0, 0.1295], ["O", "2a", 0.5451, 0, 0.8274], ["O", "2a", 0.6304, 0, 0.541], ["O", "2a", 0.8439, 0, 0.9406], ["O", "2a", 0.9374, 0, 0.6509]], "relaxed_in": "r²SCAN+rVV10", "starting_structure": "a calculated one from the Alexandria database"}, "ground_state": {"method": "r²SCAN+rVV10", "program": "dft", "energy_above_hull_meV_per_atom": 76, "magnetic_order": "none"}, "notes_on_the_results": {"notes": ["Holes, whose edge lies at the zone-boundary point k = (0.5, 0.5, −0.5): 1.31 mₑ along b, 62 at 13° from the normal to the ab plane and 100 at 13° from a, with a harmonic mean of 3.81. Within the layers the mass runs from 1.31 mₑ along b to 66 along c, with a harmonic mean of 2.58, or 2.56 with the heavier counted as 50. Their density-of-states mass, with all bands and valleys, is 8.40 mₑ. At the edge's own wavevector, the next band lies 0.27 eV lower. Among the states within 0.1 eV of the edge, that vertical distance falls to about 0.18 eV."]}, "run_times": {"this_property": ["r²SCAN+rVV10 single point with band energies, 5 runs (15 atoms, 36 k-points): from 11 s (bands at 64 k-points) to 25 s (bands at 320 k-points) on 16 vCPUs (AMD EPYC), summing to 1.7 min.", "BoltzTraP2, band interpolation and Boltzmann transport (15 atoms, 3 bands, 564 irreducible k-points): 7 s on 4 vCPUs (AMD EPYC).", "Together these used 28 vCPU-minutes."]}}